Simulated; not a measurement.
{"formula": "K2LiBiCl6", "space_group": "P2_1/c", "property": "relaxed structure and formation energy", "method": {"name": "r²SCAN+rVV10", "program": "dft"}, "notes": ["A learned potential took the relaxation's first steps, and DFT finished it. No distortion of lower symmetry was looked for, except any that an order of spins or orbitals brings, so the crystal may be unstable against one.", "The values with spin–orbit coupling rest on a further run, with no atom moved. All the others leave it out. In our tests on four compounds of Pb, formation energies lay 0.12 eV per atom below measured enthalpies on average without the coupling, and 0.03 below with it.", "The hull is built from a list of measured and predicted phases of these elements, in the same method. Most of those were relaxed by a learned potential and then loosely by DFT, which in a few left the potential's cell as it was.", "Without spin–orbit coupling, which lowers free atoms of Tl, Pb, Bi and Po, the cohesive energy is too high.", "A label such as Cl1 counts that element's sites, in the structure's order.", "The formation energy is relative to bcc K, bcc Li, rhombohedral Bi and Cl₂ molecules.", "Without spin–orbit coupling, the gap in r²SCAN+rVV10 of a compound of Pb, Bi or Po can be far wider than the real one, as it is in PbTe and Bi₂Te₃.", "With spin–orbit coupling a gap in r²SCAN+rVV10 is usually too narrow, so it needn't be nearer the real one than the gap without."], "structure": {"cell": {"a": 7.046, "b": 7.41, "c": 12.282, "beta": 124.49}, "sites": [["K", "4e", 0.2245, 0.0749, 0.7482], ["Li", "2a", 0, 0, 0], ["Bi", "2d", 0.5, 0, 0.5], ["Cl", "4e", 0.139, 0.2025, 0.4518], ["Cl", "4e", 0.2553, 0.6931, 0.4541], ["Cl", "4e", 0.3352, 0.0187, 0.241]], "relaxed_in": "r²SCAN+rVV10", "before_relaxation": {"source": "a calculated one from the Alexandria database", "space_group": "P2_1/c", "cell": {"a": 7.28, "b": 7.539, "c": 12.593, "beta": 124.98}, "sites": [["K", "4e", 0.2305, 0.0646, 0.7487], ["Li", "2a", 0, 0, 0], ["Bi", "2d", 0.5, 0, 0.5], ["Cl", "4e", 0.1506, 0.2061, 0.4524], ["Cl", "4e", 0.2508, 0.7012, 0.4546], ["Cl", "4e", 0.3339, 0.0218, 0.2432]]}}, "values": {"formation_energy_eV_per_atom": -1.868, "energy_above_hull_meV_per_atom": 25, "cohesive_energy_eV_per_atom": 3.26, "band_gap_eV": 4.25, "gap_is_direct": false, "least_direct_gap_eV": 4.32, "density_g_per_cm3": 3.18, "volume_Å3_per_atom": 26.42, "magnetic_order": "none", "formation_energy_with_spin_orbit_eV_per_atom": -1.823, "band_gap_with_spin_orbit_eV": 3.1, "least_direct_gap_with_spin_orbit_eV": 3.1, "dimensions_of_bonding": 3, "is_polar": false, "nearest_neighbours_Å": {"Li–Cl": 2.54, "Bi–Cl": 2.7, "K–Cl": 3.11}, "neighbours": {"K": "8 Cl at 3.11 to 3.52 Å [1 more Cl at 4.08 Å]", "Li": "6 Cl (2 at 2.54, 2 at 2.60 and 2 at 2.61 Å) [LiCl₆ octahedron]", "Bi": "6 Cl (2 at 2.70 and 4 at 2.71 Å) [BiCl₆ octahedron]", "Cl1": "1 Li at 2.61 Å, 1 Bi at 2.71 Å and 3 K (1 at 3.11, 1 at 3.32 and 1 at 3.47 Å)", "Cl2": "1 Li at 2.60 Å, 1 Bi at 2.71 Å and 3 K (1 at 3.12, 1 at 3.32 and 1 at 3.52 Å)", "Cl3": "1 Li at 2.54 Å, 1 Bi at 2.70 Å and 2 K at 3.11 and 3.12 Å"}, "lowest_mixture_of_other_formulas": [{"formula": "K2BiCl5", "space_group": "Pnma", "share_of_atoms": 0.8, "formation_energy_eV_per_atom": -1.835, "structure_is_from": "Alexandria"}, {"formula": "LiCl", "space_group": "Fm-3m", "share_of_atoms": 0.2, "formation_energy_eV_per_atom": -2.126, "structure_is_from": "the Materials Project"}], "energy_above_that_mixture_meV_per_atom": 25}, "notes_on_the_results": {"notes": ["Through its 6 Cl, Li shares corners with 6 Bi. Through its 6 Cl, Bi shares corners with 6 Li. That count leaves out K.", "Another structure of this formula, one from the Materials Project in space group Fm-3m, lies 44 meV per atom above the crystal.", "No moments survive from a start with parallel spins.", "The band gap is indirect, from Γ to the zone-boundary point k = (0.5, 0, 0). The least direct gap lies at Γ. Here k is in the reciprocal axes of the conventional cell."], "on_the_method": {"known_error": "On compounds with a large volume per atom in our tests, it missed measured formation enthalpies by 0.06 eV per atom and volumes by 1.7% on average. Its competing phases and elements may have used any of our builds. Put on one zero, their energies agreed within 0.13 meV per atom in nine of ten, but about one magnetic run in fifty ended in another state."}}, "run_times": {"relaxation_and_ground_state": ["The learned potential PET-MAD, first guess at the structure, which DFT may not use (20 atoms): 10 s on 4 vCPUs (AMD EPYC).", "r²SCAN+rVV10 single point, 2 runs (20 atoms): 11 s (24 k-points, spin-polarised) and 12 s (72 k-points) on 16 vCPUs (Intel Xeon).", "r²SCAN+rVV10 single point (20 atoms, 12 k-points): 15 s on 4 vCPUs (Intel Xeon).", "r²SCAN+rVV10 relaxation (20 atoms, 24 k-points, 5 steps): 11 s on 16 vCPUs (Intel Xeon).", "r²SCAN+rVV10 single point with band energies, 2 runs (20 atoms, 24 k-points): 11 s (bands at 20 k-points) and 22 s (bands at 54 k-points) on 16 vCPUs (Intel Xeon).", "r²SCAN+rVV10+SOC single point with band energies, 2 runs (20 atoms, 12 k-points): 17 s (with a search for the band edges over many further k-points) and 36 s (bands at 12 k-points) on 16 vCPUs (Intel Xeon).", "Together these used 34 vCPU-minutes."]}}